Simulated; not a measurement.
{"formula": "Sc2BC2", "space_group": "I4/mmm", "property": "plasma frequency and Fermi velocity", "method": {"name": "r²SCAN", "program": "The DFT code and BoltzTraP2 26.3.1", "known_error": "In our tests on 28 metals, its plasma frequencies missed the measured ones by 13% in the median and were mostly too high, most of all in the magnets Fe and FeSn, at 1.7 and 2.6 times the measured."}, "notes": ["BoltzTraP2 interpolated the bands from 338 irreducible k-points. The sums over the Fermi surface are at 300 K, without spin–orbit coupling. The plasma frequency is Drude's, unscreened. All electrons are taken to have one mean free path λ, which isn't calculated. Correlations that make electrons heavier are left out."], "structure": {"cell": {"a": 3.334, "c": 10.655}, "sites": [["Sc", "4e", 0, 0, 0.3476], ["B", "2a", 0, 0, 0], ["C", "4e", 0, 0, 0.1386]], "relaxed_in": "r²SCAN", "starting_structure": "a calculated one from the Materials Project"}, "values": {"plasma_frequency_eV": 3.91, "rms_fermi_velocity_1e5_m_per_s": 4.48, "resistivity_times_mean_free_path_1e-16_ohm_m2": 15.6, "lowest_plasma_frequency_eV": 2.94, "highest_plasma_frequency_eV": 5.34, "resistivity_times_mean_free_path_along_best_axis_1e-16_ohm_m2": 10.5, "resistivity_times_mean_free_path_along_worst_axis_1e-16_ohm_m2": 20.6}, "ground_state": {"method": "r²SCAN", "program": "dft", "energy_above_hull_meV_per_atom": 0, "magnetic_order": "none"}, "notes_on_the_results": {"notes": ["The plasma frequency is 2.94 eV in the ab plane and 5.34 along c, with a root mean square of 3.91.", "The resistivity times λ is 20.6 × 10⁻¹⁶ Ω m² in the ab plane and 10.5 along c, with a harmonic mean of 15.6."]}, "run_times": {"this_property": ["r²SCAN single point with band energies, 3 runs (5 atoms, 800 k-points): from 4 s (bands at 117 k-points) to 9 s (bands at 320 k-points) on 4 vCPUs, summing to 17 s.", "BoltzTraP2, band interpolation and Boltzmann transport, 2 runs (5 atoms, 4 bands): 5 s (117 irreducible k-points) and 5 s (338 irreducible k-points) on 4 vCPUs (Intel Xeon).", "Together these used 1.8 vCPU-minutes."]}}